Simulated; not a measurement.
{"formula": "FePtGaO6", "space_group": "P-31c", "property": "magnetic ground state among collinear orders", "method": {"name": "r²SCAN+U (U = 2.5 eV on Fe)", "program": "dft", "known_error": "On oxides and halides with a U in our tests, it told rightly whether a magnet has a net moment or is an antiferromagnet in 158 of 184, missed measured ordered moments by 0.3 μB on average, and gave an order to 10 of 11 that really have none. Its competing phases and elements may have used one too. Put on one zero, their energies agreed within 0.13 meV per atom in nine of ten, but about one magnetic run in fifty ended in another state."}, "notes": ["The moments are spins alone, and a site's is that within a sphere whose radius is about 0.4 of its atom's shortest bond.", "The values with spin–orbit coupling rest on a further run, with no atom moved and the spins started along c. All the others leave it out.", "With spin–orbit coupling a gap in r²SCAN+U is usually too narrow, so it needn't be nearer the real one than the gap without.", "The magnetic orders were compared without spin–orbit coupling, which is strong on Pt, and can change which is lowest."], "caution": "Some of these results are doubtful; see the notes after them.", "values": {"magnetic_order": "antiferromagnetic", "kind_of_order_is_decided_in_this_method": false, "net_moment_μB_per_formula_unit": 0.0, "site_moments_μB": {"Fe": [3.99, -3.99], "Pt": [0.36, -0.36], "O": [0.28, -0.28, 0.0]}, "with_spin_orbit": {"sizes_of_spin_moments_μB": {"Fe": 3.99, "Pt": 0.29, "O": {"from": 0.01, "to": 0.25}}}, "without_it_on_the_same_k_points": {"sizes_of_spin_moments_μB": {"Fe": 3.99, "Pt": 0.36, "O": {"from": 0.01, "to": 0.28}}}, "list_of_orders": [{"order": "parallel spins", "energy_meV_per_magnetic_atom": 0}, {"order": "spins opposed in half of the Fe–Pt pairs at 3.61 Å, all of the Fe–Fe pairs at 4.27 Å, none at 5.05 Å and none of the Pt–Pt pairs at 5.17 Å", "energy_meV_per_magnetic_atom": 2.3}, {"order": "spins opposed in none of the Fe–Fe pairs at 4.27 Å and 2/3 at 5.05 Å (0.1 μB on Pt)", "energy_meV_per_magnetic_atom": 5.8}, {"order": "Fe opposed to Pt (spins opposed in all of the Fe–Pt pairs at 3.61 Å, none of the Fe–Fe pairs at 4.27 Å, none at 5.05 Å and none of the Pt–Pt pairs at 5.17 Å)", "energy_meV_per_magnetic_atom": 7.4}, {"order": "the ground state's order (spins opposed in half of the Fe–Pt pairs at 3.61 Å, all of the Fe–Fe pairs at 4.27 Å, none at 5.05 Å and all of the Pt–Pt pairs at 5.17 Å)", "energy_meV_per_magnetic_atom": 10.9}]}, "structure": {"cell": {"a": 5.024, "c": 8.572}, "sites": [["Fe", "2b", 0, 0, 0], ["Pt", "2c", "1/3", "2/3", 0.25], ["Ga", "2d", "2/3", "1/3", 0.25], ["O", "12i", 0.0009, 0.3424, 0.1281]], "relaxed_in": "r²SCAN+U (U = 2.5 eV on Fe)", "starting_structure": "a calculated one from the Alexandria database"}, "ground_state": {"method": "r²SCAN+U", "program": "dft", "energy_above_hull_meV_per_atom": 143}, "notes_on_the_results": {"notes": ["The lowest orders lie so close that the rougher and the final runs rank them differently, so the kind of order isn't decided.", "By their coarse meshes of k-points, the list's energies can be several meV off.", "Spins are opposed in half of the Fe–Pt pairs at 3.61 Å and in all of the Fe–Fe pairs at 4.29 Å. The spins form (001) layers 2.1 Å apart, two up and two down.", "This is the lowest state found from ten collinear starts. The list's distances and energies, per Fe or Pt atom, are from rougher runs with fewer k-points, on the structure relaxed from parallel spins. With the two compared states relaxed and with the full k-points, this state lies 1.4 meV per Fe or Pt atom below parallel spins. The list leaves out further states, from +12.1 up.", "In its magnetic order, a distortion shifts atoms by up to 0.06 Å, which is averaged out in the structure that is given. Before that averaging, Fe has 6 O (3 at 2.01 and 3 at 2.07 Å).", "The electrons with a U may settle in several states, and this is the lowest that a search found in this cell.", "The crystal has moments on Pt, which has no U, and in our tests on such compounds so narrow a gap in r²SCAN+U was typically a seventh of HSE06's."]}}